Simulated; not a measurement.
{"material": "ZrGa₂ on diamond(001)", "family": "contacts to diamond", "design": {"semiconductor": "diamond", "face": "(001)", "contact": "ZrGa2", "termination": null}, "name": "ZrGa₂ on diamond(001)", "semiconductor": "diamond", "semiconductor_face": "(001)", "contact": "ZrGa2", "contact_structure": "relaxed from COD 1522709", "contact_space_group": "Cmmm", "spin": "none, so any magnetic order is left out", "terminating_element": null, "segregated_element": null, "method": "Periodic cells of alternating semiconductor and contact, each with two interfaces and its own orientation of the contact, which takes the strain. The learned potential PET-MAD chose each cell's endings and arrangement. Our DFT code then relaxed all but the semiconductor's middle in r²SCAN (PAW, 480 eV). A barrier joins r²SCAN's Fermi level to the bulk's HSE06 band edges through the electrostatic potential in that middle, with spin–orbit coupling in the valence edge. It and the interface energy are means of the cell's two interfaces. The interface energy is against the bulk semiconductor and the strained contact, whose strain energy is the learned potential's, at the chemical potentials given, which are in the middle of any range that is left free, and against the pure element for any added atoms. That with no reservoir has each cell at the potentials that favour it least, of those that the two crystals allow. A relaxation has settled once its forces are under 0.12 eV/Å and the next step promises under 0.03 eV, or once they are under 0.35 eV/Å and two steps have gained under 0.03 eV.", "check_against_measurements": {"summary": "This method failed its comparison with measurements on such contacts. Against published hole barriers of 38 contacts on bare or terminated diamond, it was 0.62 eV off (root mean square), and 0.31 eV too high on average. The difference between two contacts or terminations was 0.66 eV off, which ties with the 0.67 eV of predicting none. Compounds and interface energies are unchecked. That comparison came before terminated faces were made to keep their order, and a rerun of most of those cases was no better. The calculated gap is 5.30 eV, against a measured 5.47 (as quoted by Baumann and Nemanich, Journal of Applied Physics 83, 2072, 1998). So these values are this method's, and aren't known to be a real contact's.", "properties": {}}, "notes": ["with one cell, the barrier is that of the arrangement found, and another search could give a different one", "every interface is clean and at 0 K; the search lets the outer 3 to 4 Å of each crystal mix, which for a reactive metal can take up most or all of the contact, as that may be only 11 Å thick", "the search is short and can miss the lowest arrangement, and the barriers have no image lowering or band bending", "the k-mesh is shifted to leave out the zone's centre, so states at a band's very edge aren't sampled; a negative barrier means that the Fermi level lies in the band, and its size is rough", "VASP supplied the band edges' small steps from the k-mesh to the true extrema, and the spin–orbit shift"], "electron_barrier_eV": 3.91, "hole_barrier_eV": 1.38, "hse06_band_gap_eV": 5.3, "interface_energy_J_per_m2": 4.04, "interface_energy_with_no_reservoir_J_per_m2": 4.51, "values_are": "means over the cells", "cells_without_a_result": 0, "barrier_standard_error_eV": 0.14, "barrier_standard_error_is": "from the 0.14 eV by which such a contact's cells usually scatter", "chemical_potentials_against_the_elements_eV": {"C": 0.0, "Zr": -0.93, "Ga": -0.46}, "cells": [{"contact_face": "(010)", "contact_strains_percent": [-0.1, -3.5], "area_angstrom2": 31.7, "formula": "C100Ga20Zr12", "electron_barrier_eV": 3.91, "hole_barrier_eV": 1.38, "interface_energy_J_per_m2": 4.04, "k_mesh": [6, 6, 1], "largest_force_eV_per_angstrom": 0.302, "relaxation_settled": true, "thickest_mixed_layer_angstrom": 0.0, "contact_atoms": 32, "contact_atoms_over_3.6_angstrom_from_the_semiconductors": 24, "structure_from_the_learned_potential": {"lattice_angstrom": [[2.518, 5.035, 0.0], [-5.035, 2.518, 0.0], [0.656, -1.896, 36.067]], "species": ["Ga", "Zr", "Zr", "Ga", "Ga", "Ga", "Zr", "Zr", "C", "C", "C", "C", "C", "C", "C", "C", "C", "C", "C", "C", "C", "C", "C", "C", "C", "C", "C", "C", "C", "C", "C", "C", "C", "C", "C", "C", "C", "C", "C", "C", "C", "C", "C", "C", "C", "C", "C", "C", "C", "C", "C", "C", "C", "C", "C", "C", "C", "C", "C", "C", "C", "C", "C", "C", "C", "C", "C", "C", "C", "C", "C", "C", "C", "C", "C", "C", "C", "C", "C", "C", "C", "C", "C", "C", "C", "C", "C", "C", "C", "C", "C", "C", "C", "C", "C", "C", "C", "C", "C", "C", "C", "C", "C", "C", "C", "C", "C", "C", "Zr", "Zr", "Ga", "Ga", "Ga", "Zr", "Zr", "Ga", "Ga", "Ga", "Ga", "Ga", "Zr", "Zr", "Ga", "Ga", "Ga", "Ga", "Zr", "Zr", "Ga", "Ga", "Ga", "Ga"], "cartesian_positions_angstrom": [[-1.248, 2.497, -13.014], [-0.003, 5.024, -13.174], [-3.765, 3.753, -13.137], [-2.523, 6.28, -12.876], [-2.702, 1.672, -10.949], [0.177, 3.352, -10.941], [-0.167, 0.342, -10.363], [-2.359, 4.692, -10.355], [-3.778, 3.773, -8.908], [-0.833, 3.743, -8.868], [-0.852, 6.313, -8.856], [-1.688, 1.284, -8.863], [0.852, 3.746, -8.852], [1.215, 2.483, -8.041], [-3.728, 2.543, -8.048], [-1.18, 5.034, -8.05], [1.184, 5.028, -8.051], [-1.262, 2.516, -8.036], [-2.523, 7.528, -7.171], [-2.507, 5.048, -7.168], [-2.497, 2.584, -7.102], [-0.025, 2.447, -7.098], [0.004, 5.039, -7.065], [-2.51, 6.289, -6.262], [-2.511, 3.799, -6.228], [-0.011, 1.223, -6.227], [-2.507, 1.28, -6.216], [-0.006, 3.759, -6.22], [-1.255, 6.304, -5.341], [1.261, 3.77, -5.348], [-3.776, 3.78, -5.342], [-1.26, 1.256, -5.324], [-1.257, 3.785, -5.332], [1.256, 2.518, -4.448], [-3.776, 2.522, -4.454], [1.262, 5.032, -4.445], [-1.259, 5.04, -4.444], [-1.258, 2.524, -4.443], [0.0, 5.036, -3.561], [-2.518, 2.518, -3.561], [-2.518, 5.036, -3.561], [0.0, 0.0, -3.561], [0.0, 2.518, -3.561], [0.0, 6.294, -2.67], [-2.518, 3.777, -2.67], [-2.518, 6.294, -2.67], [0.0, 1.259, -2.67], [0.0, 3.777, -2.67], [1.259, 3.777, -1.78], [-1.259, 1.259, -1.78], [-1.259, 3.777, -1.78], [-1.259, 6.294, -1.78], [-3.777, 3.777, -1.78], [1.259, 5.036, -0.89], [-1.259, 2.518, -0.89], [-1.259, 5.036, -0.89], [-3.777, 2.518, -0.89], [1.259, 2.518, -0.89], [-2.518, 5.036, 0.0], [0.0, 0.0, 0.0], [0.0, 2.518, 0.0], [0.0, 5.036, 0.0], [-2.518, 2.518, 0.0], [-2.518, 6.294, 0.89], [0.0, 1.259, 0.89], [0.0, 3.777, 0.89], [-2.518, 1.259, 0.89], [-2.518, 3.777, 0.89], [-1.259, 3.777, 1.78], [-1.259, 6.294, 1.78], [-3.777, 3.777, 1.78], [1.259, 3.777, 1.78], [-1.259, 1.259, 1.78], [-1.259, 5.036, 2.67], [-3.777, 2.518, 2.67], [1.259, 2.518, 2.67], [1.259, 5.036, 2.67], [-1.259, 2.518, 2.67], [0.0, 2.518, 3.561], [0.0, 5.036, 3.561], [-2.518, 2.518, 3.561], [-2.518, 5.036, 3.561], [0.0, 0.0, 3.561], [0.002, 6.299, 4.442], [-0.005, 3.772, 4.443], [-2.519, 6.294, 4.453], [-2.517, 3.786, 4.452], [0.0, 1.249, 4.457], [-1.265, 1.238, 5.326], [-1.256, 3.802, 5.329], [1.251, 3.741, 5.339], [-1.253, 6.325, 5.336], [-3.774, 3.773, 5.372], [-1.258, 2.521, 6.159], [-1.24, 5.108, 6.206], [1.242, 4.966, 6.2], [-3.771, 2.535, 6.281], [1.248, 2.493, 6.28], [0.002, 5.03, 7.13], [2.468, 5.004, 7.149], [-2.472, 5.061, 7.146], [-0.084, 2.515, 7.151], [-2.435, 2.527, 7.151], [-0.409, 1.234, 7.95], [-2.109, 3.804, 7.957], [-2.093, 1.226, 7.955], [-0.432, 3.807, 7.962], [-2.518, 6.29, 8.006], [-3.62, 2.178, 9.447], [1.087, 2.867, 9.465], [-1.092, 0.834, 10.033], [-1.452, 4.19, 10.062], [-3.766, 3.752, 11.975], [-2.49, 6.263, 12.231], [-1.246, 2.495, 12.281], [0.027, 5.002, 12.121], [0.658, 3.144, 14.243], [-3.137, 1.849, 14.247], [-1.905, 4.367, 14.246], [-0.566, 0.619, 14.242], [-2.497, 6.264, 16.203], [-1.238, 2.49, 16.199], [-3.758, 3.748, 16.686], [0.022, 5.008, 16.684], [-1.859, 4.378, 18.497], [-0.613, 0.601, 18.497], [0.658, 3.113, 18.971], [-3.126, 1.867, 18.968], [-1.239, 2.479, 20.922], [-2.483, 6.29, 20.926], [-3.705, 3.77, 20.934], [-0.008, 4.997, 20.919]]}, "structure_relaxed_in_r2scan": {"lattice_angstrom": [[2.518, 5.035, 0.0], [-5.035, 2.518, 0.0], [0.641, -1.911, 36.081]], "species": ["Ga", "Zr", "Zr", "Ga", "Ga", "Ga", "Zr", "Zr", "C", "C", "C", "C", "C", "C", "C", "C", "C", "C", "C", "C", "C", "C", "C", "C", "C", "C", "C", "C", "C", "C", "C", "C", "C", "C", "C", "C", "C", "C", "C", "C", "C", "C", "C", "C", "C", "C", "C", "C", "C", "C", "C", "C", "C", "C", "C", "C", "C", "C", "C", "C", "C", "C", "C", "C", "C", "C", "C", "C", "C", "C", "C", "C", "C", "C", "C", "C", "C", "C", "C", "C", "C", "C", "C", "C", "C", "C", "C", "C", "C", "C", "C", "C", "C", "C", "C", "C", "C", "C", "C", "C", "C", "C", "C", "C", "C", "C", "C", "C", "Zr", "Zr", "Ga", "Ga", "Ga", "Zr", "Zr", "Ga", "Ga", "Ga", "Ga", "Ga", "Zr", "Zr", "Ga", "Ga", "Ga", "Ga", "Zr", "Zr", "Ga", "Ga", "Ga", "Ga"], "cartesian_positions_angstrom": [[-1.259, 2.519, -13.004], [0.005, 5.035, -13.126], [-3.774, 3.777, -13.091], [-2.513, 6.292, -12.696], [-2.73, 1.744, -10.977], [0.222, 3.282, -10.98], [-0.201, 0.366, -10.309], [-2.307, 4.661, -10.314], [-3.774, 3.773, -8.899], [-0.828, 3.741, -8.843], [-0.846, 6.319, -8.864], [-1.686, 1.288, -8.842], [0.848, 3.746, -8.866], [1.212, 2.492, -8.039], [-3.726, 2.537, -8.036], [-1.17, 5.034, -8.026], [1.173, 5.029, -8.027], [-1.256, 2.515, -8.015], [-2.524, 7.529, -7.171], [-2.51, 5.057, -7.173], [-2.498, 2.578, -7.095], [-0.012, 2.451, -7.095], [0.002, 5.036, -7.048], [-2.52, 6.292, -6.26], [-2.51, 3.806, -6.234], [-0.001, 1.226, -6.23], [-2.51, 1.278, -6.207], [-0.014, 3.755, -6.212], [-1.263, 6.305, -5.344], [1.256, 3.76, -5.347], [-3.772, 3.775, -5.345], [-1.254, 1.246, -5.33], [-1.264, 3.777, -5.326], [1.259, 2.511, -4.452], [-3.777, 2.521, -4.451], [1.259, 5.023, -4.45], [-1.259, 5.038, -4.45], [-1.259, 2.51, -4.445], [0.0, 5.036, -3.561], [-2.518, 2.518, -3.561], [-2.518, 5.036, -3.561], [0.0, 0.0, -3.561], [0.0, 2.518, -3.561], [0.0, 6.294, -2.67], [-2.518, 3.777, -2.67], [-2.518, 6.294, -2.67], [0.0, 1.259, -2.67], [0.0, 3.777, -2.67], [1.259, 3.777, -1.78], [-1.259, 1.259, -1.78], [-1.259, 3.777, -1.78], [-1.259, 6.294, -1.78], [-3.777, 3.777, -1.78], [1.259, 5.036, -0.89], [-1.259, 2.518, -0.89], [-1.259, 5.036, -0.89], [-3.777, 2.518, -0.89], [1.259, 2.518, -0.89], [-2.518, 5.036, 0.0], [0.0, 0.0, 0.0], [0.0, 2.518, 0.0], [0.0, 5.036, 0.0], [-2.518, 2.518, 0.0], [-2.518, 6.294, 0.89], [0.0, 1.259, 0.89], [0.0, 3.777, 0.89], [-2.518, 1.259, 0.89], [-2.518, 3.777, 0.89], [-1.259, 3.777, 1.78], [-1.259, 6.294, 1.78], [-3.777, 3.777, 1.78], [1.259, 3.777, 1.78], [-1.259, 1.259, 1.78], [-1.259, 5.036, 2.67], [-3.777, 2.518, 2.67], [1.259, 2.518, 2.67], [1.259, 5.036, 2.67], [-1.259, 2.518, 2.67], [0.0, 2.518, 3.561], [0.0, 5.036, 3.561], [-2.518, 2.518, 3.561], [-2.518, 5.036, 3.561], [0.0, 0.0, 3.561], [-0.002, 6.299, 4.443], [0.004, 3.772, 4.443], [-2.518, 6.294, 4.454], [-2.516, 3.785, 4.455], [0.004, 1.25, 4.456], [-1.265, 1.24, 5.322], [-1.249, 3.795, 5.325], [1.255, 3.744, 5.345], [-1.255, 6.321, 5.343], [-3.773, 3.774, 5.372], [-1.259, 2.517, 6.164], [-1.241, 5.097, 6.211], [1.245, 4.972, 6.206], [-3.771, 2.536, 6.282], [1.251, 2.492, 6.284], [0.004, 5.034, 7.13], [2.469, 5.01, 7.151], [-2.469, 5.056, 7.151], [-0.087, 2.515, 7.141], [-2.432, 2.518, 7.14], [-0.411, 1.23, 7.978], [-2.104, 3.802, 7.979], [-2.088, 1.226, 7.957], [-0.428, 3.808, 7.958], [-2.518, 6.291, 8.013], [-3.574, 2.15, 9.418], [1.05, 2.891, 9.433], [-1.042, 0.773, 10.087], [-1.48, 4.267, 10.094], [-3.772, 3.765, 11.809], [-2.503, 6.278, 12.204], [-1.253, 2.508, 12.239], [0.019, 5.017, 12.112], [0.641, 3.188, 14.215], [-3.134, 1.817, 14.217], [-1.976, 4.354, 14.182], [-0.514, 0.652, 14.165], [-2.505, 6.278, 16.131], [-1.249, 2.498, 16.132], [-3.771, 3.757, 16.814], [0.022, 5.019, 16.793], [-1.866, 4.388, 18.378], [-0.624, 0.607, 18.398], [0.647, 3.128, 19.062], [-3.133, 1.868, 19.063], [-1.244, 2.439, 20.979], [-2.504, 6.329, 20.976], [-3.662, 3.791, 21.014], [-0.09, 4.975, 21.026]]}}], "notes_on_the_results": {"notes": ["the search could add or remove atoms at the chemical potentials given, as if from a reservoir, and the interface energy includes what that gained; had the two crystals been their only source, with pure elements left over, the same cells would give 4.51 J/m², or less if those elements reacted in turn"]}, "run_times": ["structure search with the learned potential PET-MAD (132 atoms): 802 s on 16 vCPUs (AMD EPYC).", "r²SCAN relaxation in our DFT code (132 atoms): 439 s on 16 vCPUs (Intel Xeon).", "r²SCAN single point in our DFT code (132 atoms): 440 s on 16 vCPUs (Intel Xeon)."]}